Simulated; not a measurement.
{"film": "amorphous In–Ga–Zn oxide (In:Ga:Zn = 3:2:1)", "defect": "one added H", "method": "Plane-wave PAW DFT in VASP 6.6.1, with the potentials In_d, Ga_d_GW, Zn, O and H, at 450 eV, in a periodic amorphous cell of about 72 metal atoms, made self-consistent at the one k-point (¼, ¼, ¼). Each run begins with a rough one in PBEsol, which in a charged cell gives a BRMIX warning, as it starts from neutral atoms. Every run is a single point at a structure that r²SCAN relaxed in our DFT code, in a cell that a learned potential had quenched. A defect's structure is a minimum from a search about one site. It needn't be the lowest there, nor its charge the stable one. The cell has one defect for about 100 O, and a uniform background cancels any charge. Its O are matched to the perfect film's by the least movement, which also names any vacant site, and a distance from the defect is from the nearest of that site and its H. r²SCAN and LAK are meta-GGAs, and HSE06 is a screened hybrid. A shift is a core electron's binding energy, as XPS sees it, less its element's mean in the perfect cell. An initial-state shift has no hole, and is that of the depth of r²SCAN's 1s level, for the metals too. A shift with the hole comes from the cost in total energy of taking an electron from one atom's O 1s, In 3d, Ga 2p or Zn 2p shell and out of the cell, while the valence electrons relax, without spin, and the atoms and the other core electrons are held. That cost less the 1s level's depth is set against its mean over eight O, or two atoms of that metal, drawn at random from the perfect cell, and the difference is added to the initial-state shift. A defect's cell is aligned with the perfect one on the levels of the half of the atoms that lie furthest from the defect. The atoms described are any hydroxyl's O, the nearest metal to any H on metal and, where electrons are trapped, the nearby metal or pair of metals whose spheres gain most s electrons in r²SCAN. Beside an H, those must also match the metals that hold the electrons in our DFT code. If that leaves no O or no metal, the most changed one is added, which is that within 4 Å whose 1s level the defect moves most, up or down. In, Ga and Zn count as bonded to O within 2.65, 2.35 and 2.5 Å, and to H within 2.45, 2.2 and 2.25, and H to O within 1.3.", "film's_making": "The film is modelled by 8 cubic, periodic and stoichiometric cells of 174 atoms, with no surface and no hydrogen of their own. A learned potential cooled each from a melt, at 10 K/ps from 1,900 to 700 K, at no pressure. r²SCAN relaxed the cells to zero pressure, though a cube keeps a shear stress of about 1 GPa, and aged them: it put a vacancy (neutral, and +2) or a proton at each O, or a hydride beside each metal atom, relaxed, undid that and relaxed again, and kept any form that was over 0.04 eV lower with no O–O or metal–metal bond. A wider search can still find lower ones. A sputtered or ALD film isn't made so, and its structure may differ.", "known_errors": "An initial-state shift can have the wrong sign beside a defect: in our first 450 or so defects, r²SCAN's hole added 0.4 to 1.0 eV at a hydroxyl, and took 0.3 to 1.0 eV from a metal with trapped electrons, 0.2 ± 0.1 from a hydride's metal and 0.1 ± 0.2 from an O beside a vacancy. Beside a charged defect that was alone, with no free carriers, the shifts would be roughly 0.2 eV higher for each positive charge and lower for each negative one, which can be 100% of them, and that isn't added. The few drawn atoms leave the zero of the shifts with a hole unsure by about 0.04 eV, or 8% of a shift of 0.5 eV. In five defects' cells, a cutoff of 600 eV or four k-points moved r²SCAN's shifts by at most 0.01 eV, or 2% of their mean size. Between gases, such shifts were within about 5% of those of PySCF with all electrons, though each metal had only two or three gases. No larger cell was tried, and no second code has repeated a film.", "lab_check": "Against hydroxyls' measured O 1s shifts in eight crystalline hydroxides and oxyhydroxides, r²SCAN's were 14% (0.16 eV) off on average, mostly too small, which passes our bar of 25%. LAK's and HSE06's were 12% off. In amorphous InGaZnO₄, ZnGa₂O₄ and ZnAl₂O₄, seven separations of O 1s from a metal's line, less the same in that metal's own oxide, were 92% (0.23 eV) off in r²SCAN, which misses that bar, though the sources themselves scatter by 0.1 to 0.3 eV. The shifts of metal–metal bonds in GaSe and InSe had the right sign and were 33% too small, but are too few for a test. No shift at a vacancy or a hydride was checked.", "series": "XPS shifts: added H atoms in amorphous In–Ga–Zn oxide (In:Ga:Zn = 3:2:1)", "cell": {"name": "cell 5, site 73", "atoms_with_no_defect": "In36 Ga24 Zn12 O102", "side_Å": 12.98, "film's_density_g/cm³": 6.15}, "charge": "−1", "hydrogen_is": "a hydroxyl", "atoms_within_4_Å_of_the_defect_or_described_below,_by_their_numbers_in_this_cell,_xyz_in_Å": "H 174: 0.00 0.00 0.00; O 77: 0.31 0.89 -0.26; O 142: -1.63 -1.15 -0.36; O 94: 1.17 -1.55 -1.37; In 15: 0.89 0.31 -2.38; In 27: -1.43 2.09 0.58; O 73: -1.66 0.57 1.95; Ga 42: -1.80 -1.28 1.52; In 12: 1.92 1.62 1.09; O 93: -0.08 -1.68 2.16; O 123: 2.60 -0.48 1.00; Ga 48: -0.88 -2.28 -1.66; O 89: -2.53 1.44 -1.19; O 99: -0.86 -0.90 -3.04; Ga 40: -3.20 -0.29 -0.97; In 28: 1.76 -2.43 1.51; O 118: 0.23 2.79 1.88; Ga 41: 3.16 -1.00 -0.83; O 112: 2.99 0.59 -1.84; O 95: 0.00 2.17 -2.91; O 171: 1.61 3.29 -0.57; O 141: -0.16 -3.86 -0.92", "about_this_form": ["A wider search in r²SCAN has since found a lower form at this site and charge.", "In r²SCAN this form's highest filled level lies over the conduction edge or within 0.3 eV of it, so in a larger cell the band may take its electrons.", "Its H is bonded as at charge +1, and metals nearby trap the two further electrons. Except in Ga-rich films with no In, such forms nearly always lie over their site's form at +1 in HSE06, even with the Fermi level at the conduction edge."], "atoms": [{"line": "O 1s of atom 77", "is": "a hydroxyl's O", "neighbours_(and_how_many_O_each_metal_has)": "In at 2.23 Å (6 O), In at 2.27 Å (6 O), In at 2.27 Å (6 O); H at 0.972 Å", "from_the_defect_Å": 0.97, "in_the_perfect_film": "Ga at 1.87 Å (4 O), In at 2.18 Å (6 O), In at 2.28 Å (6 O), In at 2.31 Å (6 O)", "moved_from_there_Å": 0.2, "initial-state_shift_in_r²SCAN_eV": 0.71, "of_which_the_change_from_the_perfect_film_eV": 0.58, "shift_with_the_hole_eV": {"r²SCAN": 1.28, "LAK": 1.39, "HSE06": 1.25}}, {"line": "Ga 2p of atom 42", "is": "a metal with a share of the trapped electrons", "neighbours": "O at 1.89, 1.90 and 1.90 Å; nearest metal Zn at 2.65 Å", "from_the_defect_Å": 2.68, "in_the_perfect_film": "O at 1.81, 1.83, 1.84 and 1.87 Å; nearest metal In at 2.87 Å", "moved_from_there_Å": 1.53, "s_electrons_gained_in_r²SCAN": 0.13, "initial-state_shift_in_r²SCAN_eV": -0.03, "of_which_the_change_from_the_perfect_film_eV": 0.02, "shift_with_the_hole_eV": {"r²SCAN": -1.29, "LAK": -1.41, "HSE06": -1.56}}], "other_atoms_within_4_Å": {"columns": "the atom (and its neighbours), its distance from the defect in Å, its initial-state shift in r²SCAN, and the change in that from the perfect film, in eV", "rows": ["O 142 (Ga3) 2.03 0.31 -0.01", "O 94 (In2Ga2) 2.38 -0.17 0.03", "In 15 (6 O) 2.56 0.11 -0.06", "In 27 (6 O) 2.60 -0.23 0.04", "O 73 (In2Ga) 2.62 -0.38 -0.12", "In 12 (6 O) 2.74 0.13 0.08", "O 93 (InGa2) 2.74 0.16 -0.37", "O 123 (In3Ga) 2.83 -0.01 0.09", "Ga 48 (5 O) 2.96 0.21 0.02", "O 89 (In2Ga2, was In2Ga) 3.15 -0.06 0.09", "O 99 (InGa2) 3.29 0.32 -0.07", "Ga 40 (4 O) 3.36 -0.03 0.06", "In 28 (5 O) 3.36 0.26 0.10", "O 118 (In3Ga) 3.37 -0.14 0.10", "Ga 41 (6 O) 3.42 0.31 0.09", "O 112 (In2Ga) 3.56 -0.08 0.03", "O 95 (In2GaZn) 3.63 0.63 0.01", "O 171 (InGaZn) 3.71 -0.57 0.07", "O 141 (In2GaZn) 3.97 -0.24 -0.05"]}, "initial-state_shifts_in_r²SCAN_of_the_cell's_101_O_other_than_a_hydroxyl's": {"mean_change_from_the_perfect_film_of_the_12_within_4_Å_eV": -0.02, "greatest_eV": {"here": 0.65, "at_the_same_sites_in_the_perfect_film": 0.63}, "number_over_+0.8_eV": {"here": 0, "at_the_same_sites_in_the_perfect_film": 0}}, "rough_addition_to_the_shifts_beside_the_defect_if_it_were_alone,_with_no_background_or_free_carriers,_as_a_point_charge_in_the_film's_calculated_static_permittivity_eV": -0.19, "mean_seconds_for_one_hole_on_16_vCPUs,_with_the_last_two_starting_from_r²SCAN's_orbitals": {"the start in PBEsol": 279, "r²SCAN": 486, "LAK": 588, "HSE06": 3100}, "run_times": ["r²SCAN ground state, with core levels and field gradients, in VASP, 2 runs (174 to 175 atoms): 596 to 755 s each on 16 vCPUs (AMD EPYC, Intel Xeon).", "single points with a core hole in r²SCAN, then LAK, then HSE06, in VASP, 2 runs (175 atoms): 4,203 to 4,705 s each on 16 vCPUs (AMD EPYC).", "LAK ground state, with core levels and field gradients, in VASP (175 atoms): 1,293 s on 16 vCPUs (AMD EPYC).", "HSE06 ground state, with core levels and field gradients, in VASP (175 atoms): 3,144 s on 16 vCPUs (Intel Xeon)."]}